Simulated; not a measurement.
{"formula": "TiCu2Al3", "space_group": "Cmmm", "property": "plasma frequency and Fermi velocity", "method": {"name": "r²SCAN", "program": "The DFT code and BoltzTraP2 26.3.1", "known_error": "In our tests on 28 metals, its plasma frequencies missed the measured ones by 13% in the median and were mostly too high, most of all in the magnets Fe and FeSn, at 1.7 and 2.6 times the measured."}, "notes": ["BoltzTraP2 interpolated the bands from 1017 irreducible k-points. The sums over the Fermi surface are at 300 K, without spin–orbit coupling. The plasma frequency is Drude's, unscreened. All electrons are taken to have one mean free path λ, which isn't calculated. Correlations that make electrons heavier are left out."], "values": {"plasma_frequency_eV": 5.18, "rms_fermi_velocity_1e5_m_per_s": 5.43, "resistivity_times_mean_free_path_1e-16_ohm_m2": 11.1, "lowest_plasma_frequency_eV": 3.5, "highest_plasma_frequency_eV": 6.59, "resistivity_times_mean_free_path_along_best_axis_1e-16_ohm_m2": 6.86, "resistivity_times_mean_free_path_along_worst_axis_1e-16_ohm_m2": 20.5}, "structure": {"cell": {"a": 3.857, "b": 11.593, "c": 3.772}, "sites": [["Ti", "2a", 0, 0, 0], ["Cu", "4i", 0, 0.3232, 0], ["Al", "2c", 0.5, 0, 0.5], ["Al", "4j", 0, 0.1689, 0.5]], "relaxed_in": "r²SCAN", "starting_structure": "a calculated one from the Alexandria database"}, "ground_state": {"method": "r²SCAN", "program": "dft", "energy_above_hull_meV_per_atom": 71, "magnetic_order": "none"}, "notes_on_the_results": {"notes": ["The plasma frequency is 6.59 eV along c, 4.98 along a and 3.50 along b, with a root mean square of 5.18. On their own k-mesh, these sums have 0.49 states per eV and atom at the Fermi level.", "The resistivity times λ is 6.86 × 10⁻¹⁶ Ω m² along c, 13.3 along a and 20.5 along b, with a harmonic mean of 11.1."]}, "run_times": {"this_property": ["r²SCAN single point with band energies, 3 runs (6 atoms, 540 k-points): from 12 s (bands at 156 k-points) to 17 s (bands at 320 k-points) on 4 vCPUs (AMD EPYC), summing to 46 s.", "r²SCAN single point with band energies, 2 runs (6 atoms, 540 k-points): 6 s (bands at 375 k-points) and 9 s (bands at 1,017 k-points) on 16 vCPUs (AMD EPYC).", "BoltzTraP2, band interpolation and Boltzmann transport, 3 runs (6 atoms, 4 bands): from 12 s (156 irreducible k-points) to 16 s (1,017 irreducible k-points) on 4 vCPUs (Intel Xeon), summing to 41 s.", "Together these used 9.8 vCPU-minutes."]}}